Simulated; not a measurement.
{"formula": "Nb2SbO7F", "space_group": "Cmmm", "property": "large polarons", "method": {"name": "r²SCAN, by Fröhlich's model and Feynman's solution of it, from the band masses, the Born charges and the vibrations at Γ", "program": "dft", "known_error": "In our tests on six simple semiconductors and halides, the electrons' coupling lay within 20% of the value that follows from measurements in five (listed by Devreese, arXiv:cond-mat/0004497) and was half of it in CuCl (whose measured phonon we took from memory), and holes, edges of d or f bands and compounds of Pb, Bi or Po weren't tested."}, "notes": ["The values leave out spin–orbit coupling.", "The remaining notes are on the crystal's structure and ground state.", "The gap in r²SCAN is typically 20 to 30% too narrow, by our tests."], "caution": "Some of these results are doubtful; see the notes after them.", "values": {"electron_frohlich_coupling": null, "electron_polaron_binding_meV": null, "electron_polaron_mass_m_e": null, "hole_frohlich_coupling": null, "hole_polaron_binding_meV": null, "hole_polaron_mass_m_e": null, "mean_longitudinal_polar_phonon_meV": null}, "structure": {"cell": {"a": 6.45, "b": 10.726, "c": 3.817}, "sites": [["Nb", "4i", 0, 0.304, 0], ["Sb", "2a", 0, 0, 0], ["O", "2d", 0, 0, 0.5], ["O", "4j", 0, 0.3207, 0.5], ["O", "8p", 0.1871, 0.1481, 0], ["F", "2b", 0.5, 0, 0]], "relaxed_in": "r²SCAN", "starting_structure": "a calculated one, made by putting other elements into a structure from the Materials Project or the Crystallography Open Database and relaxing it with the learned potential PET-OMat"}, "ground_state": {"method": "r²SCAN", "program": "dft", "energy_above_hull_meV_per_atom": 0, "magnetic_order": "none"}, "notes_on_the_results": {"notes": ["A vibration at Γ is imaginary, at 176i cm⁻¹, so the crystal would distort. That vibration's kinetic energy is 50% Nb and 37% O. The model can't be solved with that vibration. ε∞, which doesn't depend on the vibrations, is 5.20."]}, "run_times": {"this_property": ["r²SCAN DFPT Γ-point phonons, permittivity and Born charges with their ground state (11 atoms, 120 k-points, further k-points of its own for the field's response): 22 s on 16 vCPUs (AMD EPYC).", "r²SCAN single point with band energies, 6 runs (11 atoms, 72 k-points): from 5 s (bands at 4 k-points) to 13 s (bands at 98 k-points) on 4 vCPUs (AMD EPYC), summing to 50 s.", "Together these used 9.2 vCPU-minutes."]}}